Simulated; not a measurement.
{"formula": "LiAu3", "space_group": "Pm-3m", "property": "Seebeck coefficient against doping and temperature", "of": {"carriers": "electrons"}, "method": {"name": "Boltzmann equation at a constant relaxation time, on r²SCAN's bands with spin–orbit coupling", "program": "The DFT code and BoltzTraP2 26.3.1", "known_error": "In our tests on six undoped semimetals at 300 K, it had the wrong sign in four, and missed the measured coefficients by 9 to 177 μV/K. In later tests with the DFT code on ScAs and WSi₂, whose bands overlap by over 1 eV, it had the right signs, and missed their small coefficients by up to 7 μV/K. Our only test on a doped crystal whose bands overlap by over 0.1 eV in r²SCAN was Cu₃SbSe₄, which is really a semiconductor, and there it missed measured coefficients by up to 340 μV/K."}, "notes": ["Each mass is that of one parabolic band with as many electrons and the same conductivity or Seebeck coefficient. Those are of the electrons alone, and count the undoped crystal's own among them.", "While one sign of carrier conducts, the coefficient depends on how the relaxation time changes with energy, and not on its length. The second set of values has scattering in proportion to the density of states, which in doped crystals missed measurements by more, nearly always falling short, and sometimes had the wrong sign. Among undoped semimetals it had the measured sign in CoSi, NbP, NbAs, TaAs and ScAs, but on r²SCAN's bands not in Fe₂VAl.", "Doping only moves the Fermi level in the static crystal's bands, which is crude at 10²¹ per cm³. Phonon drag and polarons are left out, and whether the crystal can be so doped or so heated isn't calculated."], "caution": "Some of these results are doubtful; see the notes after them.", "values": {"seebeck_coefficient_microvolt_per_K": null}, "structure": {"cell": {"a": 4.024}, "sites": [["Li", "1a", 0, 0, 0], ["Au", "3c", 0, 0.5, 0.5]], "relaxed_in": "r²SCAN", "starting_structure": "a measured one from the Crystallography Open Database"}, "ground_state": {"method": "r²SCAN", "program": "dft", "energy_above_hull_meV_per_atom": 0, "magnetic_order": "none"}, "notes_on_the_results": {"notes": ["The interpolation misses further points by about 18 meV, which is more than our check allows. So the figures are only a guide, and aren't counted as this crystal's values.", "The undoped crystal's own electrons and holes change the coefficient by 10 μV/K or more up to 10²¹ per cm³ at 300 K, up to 10²¹ at 600 K and up to 10²¹ at 900 K, and the second set's often at heavier doping and lower temperature too. Those values hang on the overlap, and on giving electrons and holes the same relaxation time. r²SCAN can close a real gap.", "The bands have an overlap of 1.97 eV, against an overlap of 1.96 eV without spin–orbit coupling. A narrow gap or an overlap can change much with the method, and these results with it.", "Within 0.3 eV of their bottom, the conduction bands have minima at R (one valley). Valleys with a barrier of under 15 meV between them count as one.", "BoltzTraP2 interpolated the bands from 695 k-points that symmetry leaves distinct, and misses further points in and around the overlap by about 18 meV.", "If the real crystal has a gap, even HSE06 may leave it too narrow or closed, since the structure was relaxed without one, which can move the bonds that set it.", "The undoped values hang on the overlap, and the coefficient above all on the assumption that electrons and holes have the same relaxation time. At 600 and 900 K the two sets disagree even in its sign, so the bands alone don't settle it.", "The highest power factor is sought among the dopings of 10¹⁷ to 10²¹ per cm³ that give the coefficient the carriers' own sign, and leave the Fermi level within 0.5 eV of the overlap. At 300, 600 and 900 K it is still rising at one of those limits. At 300, 600 and 900 K its coefficient is under 100 μV/K in size, so the carriers' own conduction of heat would leave a poor thermoelectric."]}, "run_times": {"this_property": ["r²SCAN+SOC single point with band energies (4 atoms, 864 k-points, bands at 35 k-points): 11 s on 4 vCPUs (AMD EPYC).", "r²SCAN+SOC single point with band energies, 3 runs (4 atoms, 864 k-points): from 9 s (bands at 250 k-points) to 12 s (bands at 258 k-points) on 16 vCPUs (AMD EPYC), summing to 31 s.", "BoltzTraP2, band interpolation and Boltzmann transport (4 atoms, 7 bands, 695 irreducible k-points): 40 s on 4 vCPUs (AMD EPYC).", "BoltzTraP2, band interpolation and search for valleys (4 atoms, 7 bands, 695 irreducible k-points): 36 s on 4 vCPUs (AMD EPYC).", "Together these used 14 vCPU-minutes."]}}